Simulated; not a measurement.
{"formula": "Ba2MgAgZn2", "space_group": "Ibam", "property": "electric field gradients and quadrupole couplings", "method": {"name": "r²SCAN", "program": "dft", "known_error": "In our tests on 74 crystals, none a known magnet or with a U, 83 quadrupole couplings lay typically 10% from the measured ones, but small ones can be far off, and in four salts with nearly degenerate d orbitals Fe's Mössbauer splittings were mostly 1.6 to 3 times too large."}, "notes": ["The gradients are for atoms at rest. Vzz is the tensor's principal value of largest size. A coupling is the size of eQVzz/h, for the isotope's tabulated quadrupole moment Q (Stone, IAEA, INDC(NDS)-0833, 2021).", "The gradients are those of the magnetic state, whose order, uneven filling of the orbitals or slight distortion can give a site a gradient or an asymmetry that the structure's symmetry forbids. Where it makes a site's atoms differ, the largest is given. An NQR line leaves out the hyperfine field of that order, which would split it."], "caution": "Some of these results are doubtful; see the notes after them.", "structure": {"cell": {"a": 6.652, "b": 15.175, "c": 7.13}, "sites": [["Ba", "8j", 0.2353, 0.3363, 0], ["Mg", "4a", 0, 0, 0.25], ["Ag", "4b", 0.5, 0, 0.25], ["Zn", "8j", 0.2489, 0.5872, 0]], "relaxed_in": "r²SCAN", "starting_structure": "a calculated one from the Alexandria database"}, "values": {"sites": {"Ba": {"Vzz_1e21_V_per_m2": 2.91, "asymmetry": 0.57, "isotope": "137Ba", "quadrupole_coupling_size_MHz": 16.6, "highest_NQR_line_MHz": 8.75}, "Mg": {"Vzz_1e21_V_per_m2": 1.19, "asymmetry": 0.92, "isotope": "25Mg", "quadrupole_coupling_size_MHz": 5.73, "highest_NQR_line_MHz": 1.53}, "Ag": {"Vzz_1e21_V_per_m2": 6.52, "asymmetry": 0.51}, "Zn": {"Vzz_1e21_V_per_m2": -1.7, "asymmetry": 0.26, "Vzz_axis": "along c", "isotope": "67Zn", "quadrupole_coupling_size_MHz": 5.01, "highest_NQR_line_MHz": 1.48}}}, "ground_state": {"method": "r²SCAN", "program": "dft", "energy_above_hull_meV_per_atom": 68, "magnetic_order": "ferromagnetic", "kind_of_order_is_decided_in_this_method": false}, "notes_on_the_results": {"notes": ["At Ba, Mg and Ag, a coarser mesh of k-points may change the gradient by up to a quarter, or by 0.04 × 10²¹ V/m² where it is small.", "Where the asymmetry is near 1, Vzz's sign and axis say little.", "The remaining notes are on the crystal's structure and ground state.", "The magnetic order is undecided, since a rougher run with opposed spins, which are slight within the atomic spheres, ended near or below parallel spins and wasn't followed up. DFT often gives a metal weak moments that the real one lacks, so this one's may not be real."]}, "run_times": {"this_property": ["r²SCAN single point with electric field gradients, 2 runs (12 atoms, spin-polarised): 68 s (256 k-points) and 2.0 min (600 k-points) on 16 vCPUs (Intel Xeon)."]}}